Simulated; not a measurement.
{"formula": "IrF3", "space_group": "R-3c", "property": "point defect", "of": {"defect": "V on Ir's site"}, "method": {"name": "r²SCAN supercell at one k-point, searched from several starting structures in PBEsol, relaxed in VASP, given its energies by single points in our DFT code, corrected for its size, and set against HSE06's band edges", "program": "VASP 6.6.1 for the supercells' structures, with our DFT code for their energies, our DFT code for the band edges and the permittivity, and pydefect 0.10.1 for the correction", "known_error": "Twenty-nine levels of Ti to Cu, nearly all in tetrahedral semiconductors, were 0.2 eV from measured ones on average, but both in gaps of over 3.5 eV were 0.8 too high; formation energies were 0.5 eV off for Schottky and Frenkel pairs, nearly all in halides, and a like calculation of neutral oxygen vacancies was 0.8 eV off. All those tests but the oxygen vacancies' had VASP's energies for the supercells, and not our DFT code's. The cells weren't relaxed again in our DFT code, which would usually change the energies only slightly. A capture's relaxation and emission peak are more sensitive to that."}, "notes": ["Charges from +2 to −4 were calculated, in a supercell of 64 atoms whose images lie 9.9 Å apart. There, at one mean-value k-point, away from Γ, VASP relaxed 35 defect structures with PBEsol, and then, with r²SCAN, the best at each charge that the defect held. A relaxation stops, often at its first step in the second functional, once it is predicted to gain under 4 meV more in the first or 8 meV in the second, and that gain is counted. One that runs out of steps may have up to 50 meV left. The size correction (after Kumagai and Oba) uses a static permittivity of 5.6 to 6.2 by axis.", "The remaining notes are on the crystal's structure and ground state.", "In our tests on compounds of Rh, Ir, Pd, Pt or Au with oxygen or a halogen, the gap in r²SCAN was typically 30 to 50% narrower than HSE06's, which may itself be too wide."], "caution": "Some of these results are doubtful; see the notes after them.", "values": {"host_band_gap_eV": 3.23, "stable_charges": [2, 0, -1], "further_charges_may_be_stable": true, "transition_levels": [{"charges": "+2/0", "above_valence_band_eV": 0.05, "below_conduction_band_eV": 3.18}, {"charges": "0/-1", "above_valence_band_eV": 2.55, "below_conduction_band_eV": 0.68}], "formation_energy_with_fermi_level_at_valence_band_top_eV": {"+2": 0.29, "0": 0.4, "-1": 2.95}, "formation_energy_with_fermi_level_in_mid_gap_eV": 0.4, "growth_for_these_energies": {"favours_the_defect": "most", "chemical_potentials_from_elements_at_0_K_eV": {"V": -7.35, "Ir": 0.0}, "in_equilibrium_with": ["elemental Ir", "solid VF₄"]}, "unpaired_electrons": {"+2": null, "0": 2, "-1": 3}, "capture_of_a_carrier": {"charge_before": -1, "captures": "hole", "zero_phonon_line_eV": 2.55, "relaxation_energy_eV": 0.14, "mean_phonon_energy_meV": null, "huang_rhys_factor": null, "classical_barrier_to_nonradiative_capture_eV": null, "emission_peak_if_radiative_eV": 2.41, "emission_width_at_300_K_eV": 0.2}}, "structure": {"cell": {"a": 4.94, "c": 13.723}, "sites": [["Ir", "6b", 0, 0, 0], ["F", "18e", 0.3301, 0, 0.25]], "relaxed_in": "r²SCAN", "starting_structure": "a measured one from the Crystallography Open Database"}, "ground_state": {"method": "r²SCAN", "program": "our DFT code", "energy_above_hull_meV_per_atom": 0, "magnetic_order": "none"}, "notes_on_the_results": {"notes": ["Aligned by the mean electrostatic potential, HSE06's valence-band top lies 1.04 eV below r²SCAN's, and its conduction-band bottom 0.59 eV above r²SCAN's, whose gap is 1.59 eV with the supercell's settings. These values leave out spin–orbit coupling, which narrows the ground state's gap by 0.08 eV. Unless it is said below, a deep level stays put while those edges move, so its depth changes by that edge's shift.", "The formation energies and levels are from single points in our DFT code with r²SCAN, at the same k-point, on the structures that VASP relaxed: the perfect cell's and the defect's at charges of +2, 0, −1 and −2. The elements' energies are our DFT code's too, as the chemical potentials are. The structures, the spins, the orbitals that decide which states count and the relaxation that follows a capture are VASP's. So are r²SCAN's own gap and band edges above. Any other structure's energy is VASP's, plus the two codes' difference at the nearest of those charges.", "The level (+2/0) is where those two charges cross, but the charge +1 may be stable between them, since not every starting structure settled in the search for a distortion that traps its electron. The charge of 0 may not be stable at all, since the state at a charge of +1 may lie lower.", "At a charge of +2, it has 6 F at 1.88 Å, where Ir had 6 F at 2.01 Å. At a charge of 0, with two unpaired electrons and 97% of the atoms' spin on one V, it has 6 F at 1.94 Å, where Ir had 6 F at 2.01 Å. At a charge of −1, with three unpaired electrons and 82% of the atoms' spin on one V, it has 6 F at 1.98 Å, where Ir had 6 F at 2.01 Å.", "At a charge of −1 the defect can capture a hole from the valence-band top, which frees 2.55 eV. The atoms then move, by 0.7 amu^½ Å in mass-weighted distance, and give 0.14 eV to phonons, so the emission peaks at 2.41 eV. Of that relaxation, 0.07 eV is the correction for the cell's size, mostly for the ions' polarisation beyond it. The motion and its forces are only those within the cell. They relax too little within the cell for the phonons' energy to be told from noise, but by a classical estimate the band is 0.20 eV wide at half its height at 300 K. As it came, that energy is 57 meV, for a Huang–Rhys factor of 2.5, which is only for information. The two states' parabolas cross 10.2 eV up, which is the classical barrier to capture without light. Any error in HSE06's gap passes into these energies. This isn't the light of a transition within V's own d or f shells, which wasn't calculated. With so little relaxation the barrier can't be told from noise either. In our tests in GaN, this method's emission peaks were 0.15 to 0.9 eV too low.", "Where V has a partly filled d or f shell, its levels are less sure, since r²SCAN misplaces such a shell. At a charge of +2 a state with two unpaired electrons lay lowest in PBEsol, but had some of its charge in a band. So the one that was kept, with no unpaired electrons, may be an excited state, and that charge more stable than it seems. Not every starting structure settled in the search for a distortion that traps an electron at a charge of +2, so a lower state at a charge of +1 may have been missed.", "These further numbers aren't settled. A state at a charge of +1 isn't counted, since some of the charge is in a band. If it is counted, then by r²SCAN's own states, at +2, +1, 0, −1 and −2, the metastable (+2/+1) lies 0.35 eV above the valence-band top. A carrier in a wide orbital is counted from its band edge there, and moves with it from r²SCAN to HSE06. The energy of so spread a hole depends on the cell. At its one k-point, the perfect crystal's highest filled level lies 0.18 eV below the valence-band top.", "These numbers aren't settled, and are only for information. With the Fermi level at the valence-band top, the formation energy came out at 8.86 eV at a charge of −2.", "F₂ is taken as no richer than at 1000 K and 1 bar, and all else is at 0 K. With the Fermi level less than 0.28 eV below the conduction-band bottom its energy is below zero, so it would form until it had pushed the Fermi level back.", "The level (+2/0) lies inside r²SCAN's own valence band, and would leave the gap if it moved with that edge to HSE06's. The level (+2/0) lies so near the valence-band top that the charge +2 may not be stable. Only the nearest neighbours are listed, so longer bonds may be left out. In such a compound of Ir, HSE06's gap may be too wide as well as too narrow, and the levels' depths err with it. The edges' error also passes into the formation energies of charged states, and of those with a shallow or localised carrier."]}, "run_times": {"this_property": ["Our DFT code, r²SCAN single point, 6 runs: from 5 s (8 atoms, 100 k-points) to 2.4 min (64 atoms, 1 k-point, spin-polarised, charged cell) on 4 vCPUs, summing to 5.2 min.", "Our DFT code, HSE06 single point with band energies (8 atoms, 100 k-points, bands at 1 k-point): 19 s on 16 vCPUs (AMD EPYC).", "Our DFT code, r²SCAN single point with band energies (8 atoms, 6×6×6 k-mesh, bands at 4 k-points): 7 s on 4 vCPUs (AMD EPYC).", "Our DFT code, r²SCAN DFPT Γ-point phonons, permittivity and Born charges with their ground state (8 atoms, 196 k-points, further k-points of its own for the field's response): 24 s on 16 vCPUs (Intel Xeon).", "pydefect, finite-size charge corrections, 36 runs: 2 to 4 s each on 4 vCPUs, summing to 85 s.", "Its runs, timed or not, include those on the perfect crystal, and any on an element, but not those behind its hull of competing phases."]}}